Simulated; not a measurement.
{"formula": "PtH2Cl6", "space_group": "C2/c", "property": "phonon spectrum", "method": {"name": "harmonic phonons by finite displacements in r²SCAN+rVV10", "program": "The DFT code for the forces and phonopy 4.13 for the interpolation, with our own scripts for the force constants and sums", "known_error": "In our tests of r²SCAN on insulators without moments, the highest optical frequency at Γ, without any longitudinal shift, was typically 1.3% from the measured one (91 crystals) and the entropy at 298 K 1.2% (62), with nine in ten within about 6 and 4%, but one soft polar mode was 30% too low."}, "notes": ["The force constants are from frozen waves at 6 distinct wavevectors, on a superlattice that is at least 12 Å across.", "The LO–TO splitting is from Born charges and ε∞ found by perturbation theory with r²SCAN.", "The optical frequencies at Γ are without the shift of the longitudinal modes.", "The sums over the modes are given whether or not the crystal survives to each temperature, and leave out anharmonicity and thermal expansion.", "An instability between the calculated wavevectors could be missed, as could a weak one to a uniform strain.", "The Debye temperature is that of a Debye spectrum with the same mean frequency, and can lie far from the usual one, which rests on the sound waves.", "The dispersion's lines are in the reciprocal axes of the conventional cell, and run from Γ up to the wave that doubles the primitive cell. A point with * is interpolated, which is least sure for the lowest branches, and can make a real mode imaginary. At ζ = 0 the longitudinal modes have their shift for that direction.", "Wavevectors q are in the reciprocal axes of the conventional cell.", "The values leave out spin–orbit coupling.", "The remaining notes are on the crystal's structure and ground state.", "In our tests on compounds of Rh, Ir, Pd, Pt or Au with oxygen or a halogen, the gap in r²SCAN+rVV10 was typically 30 to 50% narrower than HSE06's, which may itself be too wide."], "caution": "Some of these results are doubtful; see the notes after them.", "values": {"has_imaginary_modes": null, "highest_frequency_cm-1": 2738, "optical_frequencies_at_gamma_cm-1": [47, 55, 55, 58, 61, 66, 67, 75, 78, 84, 93, 105, 110, 110, 114, 116, 124, 126, 132, 136, 159, 166, 166, 172, 180, 180, 183, 217, 273, 274, 277, 285, 286, 303, 314, 319, 321, 322, 325, 340, 363, 365, 366, 367, 409, 479, 480, 2643, 2643, 2729, 2732], "highest_longitudinal_frequency_at_gamma_cm-1": 2738, "frequencies_at_zone_boundary_cm-1": {"q = (1, 0, 0)": [9, 19, 23, 32, 54, 57, 59, 60, 62, 65, 74, 78, 82, 93, 104, 110, 110, 115, 117, 126, 127, 131, 138, 159, 166, 166, 172, 180, 181, 182, 219, 272, 274, 278, 284, 287, 300, 314, 320, 322, 322, 325, 342, 361, 365, 368, 369, 406, 479, 480, 2643, 2643, 2730, 2733], "q = (1/2, 1/2, 0)": [21, 23, 30, 38, 51, 53, 56, 61, 62, 67, 67, 80, 84, 94, 105, 110, 110, 115, 117, 124, 126, 132, 137, 160, 165, 166, 171, 180, 180, 184, 224, 273, 273, 278, 283, 288, 304, 317, 320, 321, 322, 323, 340, 362, 365, 366, 370, 408, 479, 481, 2643, 2643, 2731, 2735], "q = (1/2, 1/2, 1/2)": [42, 43, 46, 49, 54, 55, 60, 63, 65, 69, 70, 73, 81, 82, 99, 100, 111, 112, 115, 115, 124, 124, 137, 138, 159, 160, 169, 169, 192, 193, 264, 264, 277, 277, 283, 285, 318, 318, 328, 329, 340, 344, 363, 365, 366, 367, 408, 408, 422, 424, 2694, 2696, 2701, 2704], "q = (0, 0, 1/2)": [43, 43, 47, 47, 54, 54, 61, 61, 65, 65, 74, 74, 81, 81, 98, 98, 113, 113, 115, 115, 125, 125, 137, 137, 160, 160, 169, 169, 192, 192, 263, 263, 276, 276, 284, 284, 318, 318, 328, 328, 342, 342, 364, 364, 370, 370, 409, 409, 422, 422, 2694, 2694, 2704, 2704], "q = (1, 0, 1/2)": [45, 45, 48, 48, 54, 54, 64, 64, 67, 67, 69, 69, 83, 83, 95, 95, 114, 114, 116, 116, 124, 124, 137, 137, 159, 159, 169, 169, 192, 192, 266, 266, 277, 277, 284, 284, 318, 318, 329, 329, 339, 339, 364, 364, 366, 366, 408, 408, 426, 426, 2695, 2695, 2702, 2702]}, "dispersion_cm-1": {"(ζ, 0, 0)": {"ζ = 0": [0, 0, 0, 47, 55, 56, 58, 61, 67, 67, 75, 78, 85, 93, 105, 110, 110, 115, 116, 124, 126, 132, 136, 159, 166, 166, 172, 180, 180, 184, 230, 273, 274, 277, 285, 286, 308, 314, 319, 322, 322, 325, 340, 363, 366, 367, 367, 409, 479, 480, 2643, 2643, 2729, 2732], "ζ = 1/2*": [7, 15, 26, 36, 53, 56, 59, 62, 63, 66, 74, 80, 84, 93, 104, 109, 110, 115, 117, 125, 126, 131, 137, 159, 166, 166, 172, 180, 181, 184, 225, 273, 274, 278, 285, 287, 305, 317, 320, 321, 323, 323, 341, 361, 365, 368, 368, 408, 479, 480, 2643, 2643, 2729, 2733], "ζ = 1": [9, 19, 23, 32, 54, 57, 59, 60, 62, 65, 74, 78, 82, 93, 104, 110, 110, 115, 117, 126, 127, 131, 138, 159, 166, 166, 172, 180, 181, 182, 219, 272, 274, 278, 284, 287, 300, 314, 320, 322, 322, 325, 342, 361, 365, 368, 369, 406, 479, 480, 2643, 2643, 2730, 2733]}, "(0, ζ, 0)": {"ζ = 0": [0, 0, 0, 47, 55, 55, 58, 61, 66, 67, 75, 78, 84, 93, 105, 110, 110, 114, 116, 124, 126, 132, 137, 160, 166, 166, 172, 180, 181, 183, 217, 273, 274, 277, 285, 288, 303, 314, 320, 321, 322, 325, 340, 363, 365, 367, 370, 409, 480, 484, 2643, 2643, 2732, 2738], "ζ = 1/2*": [12, 23, 26, 42, 51, 54, 56, 61, 63, 67, 68, 78, 84, 95, 105, 110, 110, 115, 117, 123, 127, 132, 138, 160, 165, 166, 172, 180, 180, 183, 220, 273, 273, 278, 283, 288, 301, 314, 320, 322, 322, 325, 341, 363, 366, 367, 370, 408, 479, 482, 2643, 2643, 2731, 2736], "ζ = 1": [9, 19, 23, 32, 54, 57, 59, 60, 62, 65, 74, 78, 82, 93, 104, 110, 110, 115, 117, 126, 127, 131, 138, 159, 166, 166, 172, 180, 181, 182, 219, 272, 274, 278, 284, 287, 300, 314, 320, 322, 322, 325, 342, 361, 365, 368, 369, 406, 479, 480, 2643, 2643, 2730, 2733]}, "(0, 0, ζ)": {"ζ = 0": [0, 0, 0, 47, 55, 55, 58, 61, 66, 67, 75, 78, 86, 93, 105, 110, 110, 116, 116, 124, 126, 132, 136, 159, 166, 166, 172, 180, 180, 183, 217, 273, 277, 277, 285, 286, 308, 314, 319, 322, 325, 329, 340, 363, 366, 367, 368, 409, 479, 480, 2643, 2660, 2729, 2732], "ζ = 1/4*": [17, 22, 46, 49, 53, 56, 60, 62, 66, 67, 70, 75, 79, 90, 100, 103, 109, 111, 117, 123, 128, 128, 130, 160, 161, 163, 170, 170, 188, 188, 230, 274, 276, 282, 285, 296, 300, 317, 323, 327, 328, 342, 362, 365, 366, 366, 374, 392, 459, 465, 2660, 2675, 2719, 2726], "ζ = 1/2": [43, 43, 47, 47, 54, 54, 61, 61, 65, 65, 74, 74, 81, 81, 98, 98, 113, 113, 115, 115, 125, 125, 137, 137, 160, 160, 169, 169, 192, 192, 263, 263, 276, 276, 284, 284, 318, 318, 328, 328, 342, 342, 364, 364, 370, 370, 409, 409, 422, 422, 2694, 2694, 2704, 2704]}}, "density_of_states": {"bin_width_cm-1": 200, "percent_of_modes": [56, 32, 5, 0, 0, 0, 0, 0, 0, 0, 0, 0, 0, 7]}, "mean_frequency_cm-1": 381, "mean_frequency_by_element_cm-1": {"Pt": 151, "H": 1106, "Cl": 177}, "debye_temperature_of_the_mean_frequency_K": 731, "widest_gap_cm-1": 2159, "branch_groups": [{"branches": 30, "range_cm-1": [0, 193], "kinetic_energy_percent": {"Cl": 84, "Pt": 15}}, {"branches": 20, "range_cm-1": [217, 484], "kinetic_energy_percent": {"Cl": 54, "H": 39}}, {"branches": 4, "range_cm-1": [2643, 2738], "kinetic_energy_percent": {"H": 97}}], "zero_point_energy_meV_per_atom": 70.8, "vibrational_free_energy_meV_per_atom": {"50 K": 70, "100 K": 65, "200 K": 46, "298 K": 18, "600 K": -107, "1000 K": -328}, "vibrational_entropy_J_per_K_mol_atoms": {"50 K": 5.2, "100 K": 12.3, "200 K": 23.6, "298 K": 31.6, "600 K": 46.9, "1000 K": 58.7}, "isochoric_heat_capacity_J_per_K_mol_atoms": {"50 K": 7.5, "100 K": 13.3, "200 K": 18.9, "298 K": 21.0, "600 K": 22.6, "1000 K": 23.5}, "isochoric_specific_heat_at_298_K_J_per_g_K": 0.46, "mean_on_site_force_constant_N_per_m": {"Pt": 414, "H": 145, "Cl": 133}, "rms_displacement_along_one_axis_at_298_K_Å": null, "rms_displacement_along_one_axis_at_0_K_Å": null, "rms_displacement_by_axis_at_298_K_Å": null}, "structure": {"cell": {"a": 13.179, "b": 10.684, "c": 6.014, "beta": 112.8}, "sites": [["Pt", "4e", 0, 0.0809, 0.25], ["H", "8f", 0.1235, 0.4801, 0.8358], ["Cl", "8f", 0.1075, 0.0782, 1.0195], ["Cl", "8f", 0.1123, 0.2304, 0.4933], ["Cl", "8f", 0.1368, 0.4098, 1.0215]], "relaxed_in": "r²SCAN+rVV10", "starting_structure": "a calculated one from the Alexandria database"}, "ground_state": {"method": "r²SCAN+rVV10", "program": "dft", "energy_above_hull_meV_per_atom": 14, "magnetic_order": "none"}, "notes_on_the_results": {"notes": ["The mode of 9 cm⁻¹ at the zone-boundary point q = (1, 0, 0) is within the calculation's noise of zero, and so might be imaginary.", "The zone's boundary is listed only where a wave doubles the cell. The softest mode there has 50% of its kinetic energy on Cl and 49% on Pt, and moves the atoms mostly along b.", "A mode at Γ or on the zone's boundary is too soft, beside the calculation's noise, to be sure of its frequency or that it's real, so the displacements are unsettled and may be far off, and the sums at 50 to 200 K are less sure than the rest.", "The remaining notes are on the crystal's structure and ground state.", "The crystal's relaxation moved far from the starting structure."]}, "run_times": {"this_property": ["r²SCAN+rVV10 single point, 125 runs: from 8 s (18 atoms, 64 k-points) to 58 s (36 atoms, 32 k-points) on 16 vCPUs (Intel Xeon), summing to 54 min.", "r²SCAN DFPT permittivity and Born charges with their ground state (18 atoms, 36 k-points, further k-points of its own for the field's response): 15 s on 16 vCPUs (Intel Xeon).", "phonopy, phonon spectrum and thermal properties from given force constants (18 atoms): 4 s on 4 vCPUs (AMD EPYC).", "phonopy, phonon density of states from given force constants (18 atoms): 2 s on 4 vCPUs (AMD EPYC).", "phonopy, phonon dispersion from given force constants (18 atoms): 2 s on 4 vCPUs (AMD EPYC).", "Together these used 14 vCPU-hours."]}}